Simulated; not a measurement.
{"step": "AlH(CH3)2* → Al(CH3)2* + H*", "covered_by": "Al*, 13 in the cell, or 14.3 a nm²", "face": "CoAl(110)", "about": "Part of a network of reactions for the thermal atomic layer deposition of CoAl on itself. The slab was cut from the crystal at rev-vdW-DF2's lattice (a = 2.839 Å), and is 6.2 Å thick, with its lowest 50% of atoms held and Al and Co outermost. It's the face that NiAl and RhAl have lowest in rev-vdW-DF2, and its surface energy is 5% above that of CoAl's own lowest, (210), at the middle of the film's range of chemical potentials. In rev-vdW-DF2's tests of this slab with Cl, CO and an adatom, a finer k-mesh than the energies' moved an energy of adsorption by up to 0.02 eV (0.8%), a wider cell (where the site was the same) by 0.006 eV (0.3%), and more held layers by 0.04 eV (1.9%), where the percentages are of those energies' mean size. The clean slab has no moment in rev-vdW-DF2, but r²SCAN+rVV10 has a magnetic state that is 41 meV an atom lower, which isn't used.", "method": "Plane-wave PAW DFT in our DFT code. rev-vdW-DF2 made the structures and vibrations, from starts that learned potentials proposed, and r²SCAN+rVV10, optB88-vdW and RPBE are single points on those structures. optB88-vdW is close kin to rev-vdW-DF2, so their agreement shows little. RPBE has no dispersion, so it binds large fragments too weakly, to the slab and to each other. A star marks what is adsorbed. Energies are electronic, with no zero-point energy unless they say so. PET-MAD ran with D3 dispersion. The slab is Al32Co32, with its lowest 32 atoms held, in a cell of 0.91 nm² by 25 Å, with a dipole correction. Its k-mesh is 2×2 shifted for structures and 3×3 shifted for energies, which are extrapolated from a Gaussian smearing of 0.2 eV. Each energy had a search for lower electronic states. rev-vdW-DF2's also tested for a magnet, and the other methods have spin only where it found one. In a bond or a structure the slab's atoms are marked (s) and the layer's (l), and z is from the slab's highest atom under the layer alone. Atoms count as bonded within 1.22 times the sum of their covalent radii plus 0.1 Å, and hollows of different stacking aren't told apart. Wavenumbers are with the slab held still, so by the reduced mass the stretch of a bond to one of its atoms is too low, by up to about half where that atom is much the lighter. The layer is held still too, so the stretch of a heavy atom's bond to one of its light atoms can be several times too low. The layer serves as the surface. Its atoms stay near their places in the lowest arrangement found in which all touch the slab, and none of the slab's moves by over about 1.8 Å. Each energy is taken against that layer alone. Whatever the equation names is added to the whole layer. Whether such a layer would form, or last at a process's temperature, isn't tested here. Each reactant and product is at its lowest found, in a cell of its own with the whole layer.", "the_layer_alone_in_rev-vdW-DF2": {"copies_by_their_bonds": {"Al to 2 Al and 2 Co": 8, "Al to 2 Al": 3, "no bond to the slab": 2}, "contacts_of_bonding_length_between_copies": {"Al–Al": 30}}, "search": "The learned potential PET-MAD began 18 scans and 40 guesses with the bonds half made, and refined the lowest. DFT tried 3 of its lowest paths, and a lower one may exist. Moves between sites are taken to be faster than the step.", "known_errors": ["Against 15 barriers of small molecules on Ru, Rh, Ir and NiAl, derived from measurements (three are those of functionals that match molecular beams, one of them RPBE), the mean absolute error was 0.41 eV (46% of the mean size) in rev-vdW-DF2, 0.50 (55%) in r²SCAN+rVV10, 0.35 (39%) in optB88-vdW and 0.16 (18%) in RPBE. On average rev-vdW-DF2 put the 7 from the gas 0.56 eV (77%) too low, the 5 splittings on the surface 0.29 eV (31%) too low and the 3 recombinations 0.28 eV (22%) too high. In rev-vdW-DF2, 29 differences between them of over 0.2 eV (0.87 on average) were 58% off, and 86% had the right sign. So rev-vdW-DF2 missed our pass mark (0.2 eV and 25%, with differences under 50% off and 85% right in sign). RPBE met it. Trends between faces are barely tested. No measured case had a halogen, a precursor or a large ligand, or was on Mo or a silicide.", "In all 26 whole reactions that were checked against tabulated enthalpies (of metal halides, carbonyls and RuO₄), all four methods put the way from the gaseous precursor to the film too far uphill, by a mean 1.6 to 1.9 eV a molecule (47% to 57% of the mean size). Their spread doesn't show this error, and how it's shared among the steps is unknown.", "That check is of clean faces. Among spectators only two values were checked, water's binding among O on Ru and CO's barrier to burning among O on Rh (with 0.44 of a layer, against the measured 0.5), and the mean absolute error was 0.18 eV (20% of the mean size) in rev-vdW-DF2, 0.33 (37%) in r²SCAN+rVV10, 0.18 (21%) in optB88-vdW and 0.27 (30%) in RPBE. These are too few for a pass.", "A lower arrangement may exist. A fragment that is no step's reactant has seldom had such a start.", "Of 161 random states and tops on covered faces, a search twice as long from another seed found one lower by over 0.1 eV for 29 (18%), by 1.12 eV at most, and only a higher one for 25. It found one for 1 of the 2 that had none.", "In 14 random cases with no spin in the narrower cells, VASP's r²SCAN+rVV10 gave the saddles' heights over their two ends within 0.008 eV of this program's on average (1.0% of their mean size), and 0.04 eV at worst."], "outcome": "The top is a saddle that was converged on DFT's forces, with a negative curvature along its mode. DFT relaxations from its two sides gave the structures before and after it. Those could stop at 0.05 eV/Å, so either may be a shelf and no true minimum.", "top_above_the_reactants_eV": {"covered": {"rev-vdW-DF2": 0.17, "r²SCAN+rVV10": 0.24, "optB88-vdW": 0.17, "RPBE": 0.17, "range": "0.07 eV, 37% of their mean size (0.07 eV without RPBE)"}, "clean": {"rev-vdW-DF2": 0.03, "r²SCAN+rVV10": 0.04, "optB88-vdW": 0.04, "RPBE": 0.02}}, "top_above_the_free_molecule_eV": {"covered": {"rev-vdW-DF2": -1.57, "r²SCAN+rVV10": -1.69, "optB88-vdW": -1.59, "RPBE": -1.02, "range": "0.67 eV, 46% of their mean size (0.12 eV without RPBE)", "signs": "agree"}, "clean": {"rev-vdW-DF2": -2.53, "r²SCAN+rVV10": -2.82, "optB88-vdW": -2.44, "RPBE": -1.8}}, "top_above_the_products_eV": {"covered": {"rev-vdW-DF2": 0.04, "r²SCAN+rVV10": 0.01, "optB88-vdW": 0.05, "RPBE": 0.09, "range": "0.08 eV, of values near zero (0.04 eV without RPBE)"}, "clean": {"rev-vdW-DF2": 0.06, "r²SCAN+rVV10": 0.03, "optB88-vdW": 0.06, "RPBE": 0.06}}, "reaction_energy_eV": {"covered": {"rev-vdW-DF2": 0.13, "r²SCAN+rVV10": 0.23, "optB88-vdW": 0.12, "RPBE": 0.09, "range": "0.14 eV, 98% of their mean size (0.11 eV without RPBE)", "signs": "agree"}, "clean": {"rev-vdW-DF2": -0.03, "r²SCAN+rVV10": 0.01, "optB88-vdW": -0.01, "RPBE": -0.04}}, "rise_of_the_top_from_the_clean_face_eV": {"rev-vdW-DF2": 0.96, "r²SCAN+rVV10": 1.13, "optB88-vdW": 0.85, "RPBE": 0.77, "range": "0.36 eV, 39% of their mean size (0.28 eV without RPBE)", "signs": "agree"}, "rates": {"about": "By transition-state theory, at kT/h over the highest in free energy of the top and the two sides, with no tunnelling, diffusion or count of equivalent paths. Where two fragments meet, a constant is per site, and is to be multiplied by both coverages. The adsorbate's atoms vibrate harmonically on a rigid slab, with imaginary modes and those under 50 cm⁻¹ raised to that, which understates the entropy of what is loosely bound. They leave out the layer's own vibrations and the entropy of its arrangements.", "°C": [200, 300, 400], "forward": {"rev-vdW-DF2_zero_point_change_to_the_top_eV": -0.04, "rev-vdW-DF2_prefactor_over_the_top_at_300_°C_per_s": "2.2e+13", "log10_rate_constant_per_s": {"rev-vdW-DF2": [11.9, 12.2, 12.4], "r²SCAN+rVV10": [11.1, 11.6, 11.9], "optB88-vdW": [11.9, 12.2, 12.4], "RPBE": [11.9, 12.2, 12.4], "range": [0.8, 0.6, 0.5], "range_without_RPBE": [0.8, 0.6, 0.5]}}, "backward": {"rev-vdW-DF2_zero_point_change_to_the_top_eV": -0.01, "rev-vdW-DF2_prefactor_over_the_top_at_300_°C_per_s": "2.6e+12", "log10_rate_constant_per_s": {"rev-vdW-DF2": [12.1, 12.2, 12.2], "r²SCAN+rVV10": [12.4, 12.4, 12.4], "optB88-vdW": [12.0, 12.1, 12.1], "RPBE": [11.6, 11.7, 11.9], "range": [0.8, 0.7, 0.5], "range_without_RPBE": [0.4, 0.3, 0.3]}}, "from_the_gas": {"about": "Of an ideal gas that is trapped at every collision, and then either leaves or takes this step, on 15 sites a nm².", "collisions_per_site_and_s_at_10_Pa": [11000.0, 9600.0, 8900.0], "log10_chance_per_collision": {"rev-vdW-DF2": [0.0, 0.0, 0.0], "r²SCAN+rVV10": [0.0, 0.0, 0.0], "optB88-vdW": [0.0, 0.0, 0.0], "RPBE": [0.0, 0.0, 0.0], "range": [0.0, 0.0, 0.0], "range_without_RPBE": [0.0, 0.0, 0.0]}}}, "in_rev-vdW-DF2": {"apart": {"AlH(CH3)2*": "Al to 3 Al; C to 1 Al; H to 1 Al", "Al(CH3)2*": "Al to 2 Al", "H*": "H to 1 Al"}, "along_the_path": {"before": {"eV_against_the_top_on_the_structures_mesh": -0.14, "parting_Al1–H10_Å": 1.85, "bonded": "Al to 2 Al; H to 1 Al"}, "top": {"eV_against_the_top_on_the_structures_mesh": 0.0, "parting_Al1–H10_Å": 2.67, "bonded": "Al to 3 Al; H to 1 Al"}, "after": {"eV_against_the_top_on_the_structures_mesh": -0.03, "parting_Al1–H10_Å": 3.42, "bonded": "Al to 2 Al; H to 1 Al"}}, "at_the_top": {"bonds_to_the_slab_Å": {"Al1–Al(l)": [2.73, 2.95, 3.08], "H10–Al(l)": [1.62]}, "own_bonds_Å": {"Al1–C2": 1.98, "Al1–C6": 1.98}, "bader_charge_e": -0.48, "bader_charges_e": {"Al1": 1.72, "C2": -0.71, "C6": -0.72}, "work_function_eV": {"the_layer_alone": 4.09, "with_it": 4.53}, "wavenumbers_cm-1": "92i 44 86 97 104 119 134 165 202 333 470 545 585 594 636 657 701 1155 1160 1389 1391 1392 1394 1729 2907 2920 2976 2989 3002 3005", "structure_Å": "Al1 0.00 0.00 4.48; C2 -0.82 1.51 5.45; H3 -1.61 2.04 4.91; H4 -0.05 2.25 5.73; H5 -1.25 1.12 6.39; C6 1.13 -1.26 5.49; H7 0.59 -2.21 5.68; H8 2.06 -1.51 4.96; H9 1.40 -0.83 6.47; H10 -2.35 -1.09 5.10; Al(l) -2.69 -1.14 3.52; Al(l) -0.45 -0.99 1.97; Al(l) 1.27 1.06 2.03"}}, "doubts": ["Some of these results are doubtful; see the notes after them."], "notes_on_the_results": {"doubts": ["On PET-MAD 26 of 112 starts of AlH(CH3)2* broke up, so it may split as it lands. Its state is only the lowest that stayed whole.", "In rev-vdW-DF2 1 of 3 starts of AlH(CH3)2* on the clean face didn't stay as they were. The lowest of those became Al(CH3)* + CH3* + H*, 0.41 eV below the given state, which may be short-lived.", "On PET-MAD 37 of 112 starts of AlH(CH3)2* on the clean face broke up, so it may split as it lands. Its state is only the lowest that stayed whole.", "In rev-vdW-DF2 2 of 5 starts of Al(CH3)2* didn't stay as they were. The lowest of those became Al(CH3)* + CH3*, 0.93 eV below the given state, which may be short-lived.", "In rev-vdW-DF2 3 of 5 starts of Al(CH3)2* on the clean face didn't stay as they were. The lowest of those became Al(CH3)* + CH3*, 0.47 eV below the given state, which may be short-lived."]}, "run_times": ["a search for a fragment's layers with the learned potential PET-MAD (84 atoms): 1,540 s on 16 vCPUs (AMD EPYC).", "anneals by molecular dynamics, and relaxations with a learned potential, and not DFT (77 atoms): 107 s on one shared H100.", "relaxations with a learned potential, and not DFT (77 atoms): 1 s on one shared H100.", "rev-vdW-DF2 relaxation of a slab in our DFT code, 5 runs (77 atoms): 32 to 51 s each on 16 vCPUs (AMD EPYC).", "rev-vdW-DF2 single point on a slab in our DFT code, with a search for lower electronic states, 4 runs (77 to 87 atoms): 25 to 690 s each on 16 vCPUs (AMD EPYC).", "a search for a fragment's poses with the learned potential PET-MAD (87 atoms): 905 s on 16 vCPUs (Intel Xeon).", "a search for a step's saddles with the learned potential PET-MAD (87 atoms): 524 s on 16 vCPUs (AMD EPYC).", "rev-vdW-DF2 search for a saddle and its ends in our DFT code, with the learned potential PET-MAD choosing the steps (87 atoms): 520 s on 16 vCPUs (AMD EPYC).", "r²SCAN+rVV10 single point on a slab in our DFT code, with a search for lower electronic states, 2 runs (77 to 87 atoms): 110 to 115 s each on 16 vCPUs (AMD EPYC).", "optB88-vdW single point on a slab in our DFT code, with a search for lower electronic states, 2 runs (77 to 87 atoms): 29 to 33 s each on 16 vCPUs (AMD EPYC).", "RPBE single point on a slab in our DFT code, with a search for lower electronic states, 2 runs (77 to 87 atoms): 29 to 32 s each on 16 vCPUs (AMD EPYC).", "rev-vdW-DF2 force constants of an adsorbate by finite differences in our DFT code, 2 runs (87 atoms): 266 to 285 s each on 16 vCPUs (AMD EPYC)."]}